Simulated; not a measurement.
{"formula": "GeNTe", "space_group": "C2/m", "property": "Bader charges", "method": {"name": "r²SCAN+rVV10, with Bader's analysis of the density", "program": "our DFT code", "known_error": "In our tests on over 100 crystals, our DFT code's and VASP's mean charges of an element differed by 0.01 e in the median, and by about 0.3 e at most, in perchlorates, where our DFT code's match a calculation with all the electrons."}, "notes": ["A Bader charge is not an oxidation state: in a salt it's usually smaller, and in an alloy it also counts how the atoms share the space.", "Our own script averages the atoms' charges, and gives any maximum of the density on a bond between two like atoms of a non-metal or metalloid to those atoms.", "The values leave out spin–orbit coupling."], "caution": "The crystal's structure or ground state is in some doubt; see the notes after the results.", "values": {"mean_charges_e": {"Ge": 0.43, "N": -0.03, "Te": -0.4}, "mean_basin_volumes_Å3": {"Ge": 21.5, "N": 19.2, "Te": 38.5}}, "structure": {"cell": {"a": 5.959, "b": 5.957, "c": 9.375, "beta": 102.46}, "sites": [["Ge", "4i", 0.2071, 0, 0.3731], ["N", "4i", 0.0927, 0, 0.0229], ["Te", "4i", 0.3069, 0, 0.6674]], "relaxed_in": "r²SCAN+rVV10", "starting_structure": "a calculated one from the Alexandria database"}, "ground_state": {"method": "r²SCAN+rVV10", "program": "our DFT code", "energy_above_hull_meV_per_atom": 170, "magnetic_order": "none"}, "notes_on_the_results": {"notes": ["The basins leave out 3% of the cell, where the density is under 0.001 electrons per bohr³.", "The remaining notes are on the crystal's structure and ground state.", "In r²SCAN+rVV10, a gap as narrow as this crystal's is often half the real one, or less."]}, "run_times": {"this_property": ["Our DFT code, r²SCAN+rVV10 single point with Bader charges (6 atoms, 243 k-points): 20 s on 4 vCPUs (AMD EPYC)."]}}